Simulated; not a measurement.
{"formula": "SrPdZn2", "space_group": "Cmcm", "property": "plasma frequency and Fermi velocity", "method": {"name": "r²SCAN", "program": "The DFT code and BoltzTraP2 26.3.1", "known_error": "In our tests on 28 metals, its plasma frequencies missed the measured ones by 13% in the median and were mostly too high, most of all in the magnets Fe and FeSn, at 1.7 and 2.6 times the measured."}, "notes": ["BoltzTraP2 interpolated the bands from 3860 irreducible k-points. The sums over the Fermi surface are at 300 K, without spin–orbit coupling. The plasma frequency is Drude's, unscreened. All electrons are taken to have one mean free path λ, which isn't calculated. Correlations that make electrons heavier are left out."], "values": {"plasma_frequency_eV": 4.69, "rms_fermi_velocity_1e5_m_per_s": 5.84, "resistivity_times_mean_free_path_1e-16_ohm_m2": 15.1, "lowest_plasma_frequency_eV": 3.38, "highest_plasma_frequency_eV": 5.32, "resistivity_times_mean_free_path_along_best_axis_1e-16_ohm_m2": 11.8, "resistivity_times_mean_free_path_along_worst_axis_1e-16_ohm_m2": 24.7}, "structure": {"cell": {"a": 4.186, "b": 10.968, "c": 7.508}, "sites": [["Sr", "4c", 0, 0.0538, 0.25], ["Pd", "4c", 0, 0.7777, 0.25], ["Zn", "8f", 0, 0.3268, 0.0609]], "relaxed_in": "r²SCAN", "starting_structure": "a calculated one from the Alexandria database"}, "ground_state": {"method": "r²SCAN", "program": "dft", "energy_above_hull_meV_per_atom": 13, "magnetic_order": "none"}, "notes_on_the_results": {"notes": ["The plasma frequency is 5.32 eV along c, 5.12 along a and 3.38 along b, with a root mean square of 4.69. On their own k-mesh, these sums have 0.53 states per eV and atom at the Fermi level.", "The resistivity times λ is 11.8 × 10⁻¹⁶ Ω m² along a, 13.6 along c and 24.7 along b, with a harmonic mean of 15.1."]}, "run_times": {"this_property": ["r²SCAN single point with band energies (8 atoms, 300 k-points, bands at 90 k-points): 19 s on 4 vCPUs (AMD EPYC).", "r²SCAN single point with band energies, 9 runs (8 atoms, 300 k-points): from 11 s (bands at 228 k-points) to 29 s (bands at 1,930 k-points) on 16 vCPUs (AMD EPYC), summing to 2.8 min.", "BoltzTraP2, band interpolation and Boltzmann transport, 4 runs (8 atoms): from 9 s (5 bands, 90 irreducible k-points) to 15 s (6 bands, 505 irreducible k-points) on 4 vCPUs (AMD EPYC), summing to 50 s.", "BoltzTraP2, band interpolation and Boltzmann transport (8 atoms, 6 bands, 3,860 irreducible k-points): 58 s on 32 vCPUs (AMD EPYC).", "Together these used 80 vCPU-minutes."]}}